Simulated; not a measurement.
{"formula": "BaSr3Ge2", "space_group": "Pmc2_1", "property": "phonon-limited carrier mobility", "of": {"carriers": "electrons"}, "method": {"name": "An attempt at the Boltzmann equation with all phonons and electron–phonon matrix elements in PBEsol at the structure given", "program": "ABINIT 10.8.3"}, "caution": "Some of these results are doubtful; see the notes after them.", "structure": {"cell": {"a": 5.222, "b": 9.624, "c": 8.385}, "sites": [["Ba", "2a", 0, 0.0761, 0], ["Sr", "2a", 0, 0.3323, 0.3713], ["Sr", "2b", 0.5, 0.1735, 0.6664], ["Sr", "2b", 0.5, 0.4254, 0.0425], ["Ge", "2a", 0, 0.3538, 0.7572], ["Ge", "2b", 0.5, 0.1524, 0.2775]], "relaxed_in": "r²SCAN", "starting_structure": "a calculated one from the Alexandria database"}, "values": {"drift_mobility_300K_cm2_per_V_s": null}, "ground_state": {"method": "r²SCAN", "program": "our DFT code", "energy_above_hull_meV_per_atom": 4, "magnetic_order": "none"}, "notes_on_the_results": {"notes": ["No value is given, since we calculate the scattering in PBEsol, in which this crystal's valence and conduction bands overlap or lie under 0.1 eV apart, or else meet once spin–orbit coupling is added.", "The remaining notes are on the crystal's structure and ground state.", "In r²SCAN, a gap as narrow as this crystal's is often half the real one, or less."], "on_the_method": {"known_error": "It leaves out defects, dopants, polarons and two-phonon scattering, and our tests, in which ten mobilities came out 0.7 to 3.2 times those measured, had no run that failed a check, as this one did."}}, "run_times": {"this_property": ["ABINIT, PBEsol search for band valleys with its ground state (12 atoms): 12 min on 32 vCPUs (Intel Xeon)."]}}